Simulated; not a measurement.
{"step": "SiOCH(CH2N(CH3)2)(CH3)* → dmap* + Si*", "abbreviations": {"dmap": "1-dimethylamino-2-propoxide, C5H12NO"}, "face": "Ni(111)", "about": "Part of a network of reactions for the thermal atomic layer deposition of Ni on itself. The slab was cut from the crystal at rev-vdW-DF2's lattice (a = 3.497 Å), and is 6.1 Å thick, with its lowest 50% of atoms held. It's a magnet in rev-vdW-DF2, with up to 0.7 μB on an atom, and the learned potentials that proposed its structures take no spin. In rev-vdW-DF2's tests of this slab with Cl, CO and an adatom, a finer k-mesh than the energies' moved an energy of adsorption by up to 0.01 eV (0.8%), a wider cell (where the site was the same) by 0.007 eV (0.4%), and more held layers by 0.01 eV (0.6%), where the percentages are of those energies' mean size. r²SCAN+rVV10 makes the clean slab a stronger magnet than rev-vdW-DF2 does (0.81 μB an atom against 0.65), and can stand apart on it: counted from CH₄ and H₂, it puts a C atom 0.48 eV higher, against at most 0.13 on the pure metals without spin.", "method": "Plane-wave PAW DFT in our DFT code. rev-vdW-DF2 made the structures and vibrations, from starts that learned potentials proposed, and r²SCAN+rVV10, optB88-vdW and RPBE are single points on those structures. optB88-vdW is close kin to rev-vdW-DF2, so their agreement shows little, and RPBE has no dispersion, so it binds large fragments too weakly. A star marks what is adsorbed. Each fragment is alone in its cell on a clean face, where a film that grows is crowded and rough. Energies are electronic, with no zero-point energy unless they say so. The slab is Ni64, with its lowest 32 atoms held, in a cell of 0.85 nm² by 25 Å, with a dipole correction. Its k-mesh is 2×2 shifted for structures and 3×3 shifted for energies, which are extrapolated from a Gaussian smearing of 0.2 eV. Each energy had a search for lower electronic states. rev-vdW-DF2's also tested for a magnet, and the other methods have spin only where it found one. Wavenumbers are with the slab held still, so by the reduced mass the stretch of a bond to one of its atoms is too low, by up to about half where that atom is much the lighter. Reactants and products are each at their lowest found, and apart, from runs that aren't among those timed here. Atoms count as bonded within 1.22 times the sum of their covalent radii plus 0.1 Å, and hollows of different stacking aren't told apart.", "search": "The learned potential PET-MAD began 18 scans and 40 guesses with the bonds half made, and refined the lowest, which it also tried at 24 other places. Another learned potential climbed from 32 copies of the lowest tops. DFT tried 3 of the lowest paths, and a lower one may exist. Moves between sites and conformers are taken to be faster than the step. One calculator jumped between all these structures, which is the likely cause of any warning on its trajectory's energy.", "known_errors": ["Against 15 barriers of small molecules on Ru, Rh, Ir and NiAl, derived from measurements (three are those of functionals that match molecular beams, one of them RPBE), the mean absolute error was 0.41 eV (46% of the mean size) in rev-vdW-DF2, 0.50 (55%) in r²SCAN+rVV10, 0.35 (39%) in optB88-vdW and 0.16 (18%) in RPBE. On average rev-vdW-DF2 put the 7 from the gas 0.56 eV (77%) too low, the 5 splittings on the surface 0.29 eV (31%) too low and the 3 recombinations 0.28 eV (22%) too high. In rev-vdW-DF2, 29 differences between them of over 0.2 eV (0.87 on average) were 58% off, and 86% had the right sign. So rev-vdW-DF2 missed our pass mark (0.2 eV and 25%, with differences under 50% off and 85% right in sign). RPBE met it. Trends between faces are barely tested. No measured case had a halogen, a precursor or a large ligand, or was on Mo or a silicide.", "A random 162 steps were searched again on PET-MAD alone, about three times as hard and from another seed. In rev-vdW-DF2 its top was over 0.1 eV lower (about 14% of a typical barrier) in 24, and that much higher in 11. Only 10 of the lower ones were converged saddles that lead to the products, and those were at most 0.5 eV lower.", "As a test of the program alone, VASP made r²SCAN+rVV10 single points on the same structures for 1099 steps of smaller fragments without spin. Its barriers differed from our DFT code's by a mean 0.004 eV (0.6% of their mean size), and by at most 0.03."], "outcome": "The top is a saddle that was converged on DFT's forces, with a negative curvature along its mode. DFT relaxations from its two sides gave the structures before and after it. Those could stop at 0.05 eV/Å, so either may be a shelf and no true minimum.", "top_above_the_reactants_eV": {"rev-vdW-DF2": 1.11, "r²SCAN+rVV10": 1.04, "optB88-vdW": 1.08, "RPBE": 1.45, "range": "0.41 eV, 35% of their mean size (0.07 eV without RPBE)"}, "reaction_energy_eV": {"rev-vdW-DF2": 0.44, "r²SCAN+rVV10": 0.18, "optB88-vdW": 0.43, "RPBE": 0.8, "range": "0.62 eV, 134% of their mean size (0.26 eV without RPBE)", "signs": "agree"}, "rates": {"about": "By transition-state theory, at kT/h over the highest in free energy of the top and the two sides, with no tunnelling, diffusion or count of equivalent paths. Where two fragments meet, a constant is per site, and is to be multiplied by both coverages. The adsorbate's atoms vibrate harmonically on a rigid slab, with imaginary modes and those under 50 cm⁻¹ raised to that, which understates the entropy of what is loosely bound.", "°C": [200, 300, 400], "forward": {"rev-vdW-DF2_zero_point_change_to_the_top_eV": -0.06, "rev-vdW-DF2_prefactor_over_the_top_at_300_°C_per_s": "5.2e+12", "log10_rate_constant_per_s": {"rev-vdW-DF2": [1.5, 3.5, 4.9], "r²SCAN+rVV10": [2.2, 4.0, 5.4], "optB88-vdW": [1.8, 3.7, 5.1], "RPBE": [-2.2, 0.4, 2.3], "range": [4.4, 3.6, 3.1], "range_without_RPBE": [0.7, 0.5, 0.5]}}, "backward": {"rev-vdW-DF2_zero_point_change_to_the_top_eV": -0.04, "rev-vdW-DF2_prefactor_over_the_top_at_300_°C_per_s": "7.4e+12", "log10_rate_constant_per_s": {"rev-vdW-DF2": [6.2, 7.4, 8.2], "r²SCAN+rVV10": [4.1, 5.6, 6.7], "optB88-vdW": [6.3, 7.5, 8.3], "RPBE": [6.2, 7.4, 8.3], "range": [2.2, 1.9, 1.6], "range_without_RPBE": [2.2, 1.9, 1.6]}}}, "in_rev-vdW-DF2": {"apart": {"SiOCH(CH2N(CH3)2)(CH3)*": "N to 1 Ni; Si to 3 Ni", "dmap*": "O to 3 Ni; N to 1 Ni", "Si*": "Si to 3 Ni"}, "along_the_path": {"before": {"eV_against_the_top_on_the_structures_mesh": -0.53, "parting_O19–Si20_Å": 1.75, "bonded": "N to 1 Ni; O to 1 Ni; Si to 4 Ni"}, "top": {"eV_against_the_top_on_the_structures_mesh": 0.0, "parting_O19–Si20_Å": 2.35, "bonded": "N to 1 Ni; O to 2 Ni; Si to 3 Ni"}, "after": {"eV_against_the_top_on_the_structures_mesh": -0.56, "parting_O19–Si20_Å": 3.88, "bonded": "N to 1 Ni; O to 3 Ni; Si to 3 Ni"}}, "at_the_top": {"bonds_to_the_slab_Å": {"N10–Ni(s)": [2.14], "O19–Ni(s)": [1.96, 2.17], "Si20–Ni(s)": [2.19, 2.2, 2.46]}, "own_bonds_Å": {"C1–C5": 1.53, "C5–C7": 1.53, "C7–N10": 1.5, "N10–C11": 1.49, "N10–C15": 1.48, "C5–O19": 1.44}, "bader_charge_e": 0.1, "bader_charges_e": {"C1": 0.02, "C5": 0.49, "C7": 0.27, "N10": -0.91, "C11": 0.28, "C15": 0.28, "O19": -1.06, "Si20": 0.6}, "work_function_eV": {"clean": 5.33, "with_it": 3.82}, "d_band_centre_of_the_bonded_atoms_when_clean_eV": -1.46, "moment_of_the_cell_μB": {"clean": 41.45, "with_it": 40.17}, "largest_move_of_a_slab_atom_Å": 0.24, "wavenumbers_cm-1": "164i 62 73 81 131 164 188 201 212 217 227 237 310 328 337 352 364 452 480 495 538 800 822 888 907 973 997 1029 1062 1075 1113 1144 1155 1209 1253 1284 1321 1343 1358 1377 1393 1407 1417 1420 1427 1435 1438 1444 2816 2870 2876 2878 2893 2925 2960 2983 2994 2996 3018 3021", "structure_Å": "C1 0.00 0.00 3.54; H2 0.41 -1.02 3.62; H3 0.66 0.59 2.88; H4 0.00 0.46 4.54; C5 -1.41 -0.06 2.96; H6 -2.05 -0.65 3.64; C7 -1.97 1.35 2.85; H8 -1.32 1.98 2.21; H9 -1.91 1.77 3.88; N10 -3.38 1.54 2.37; C11 -3.81 2.88 2.85; H12 -3.12 3.65 2.47; H13 -3.80 2.90 3.96; H14 -4.82 3.10 2.48; C15 -4.29 0.54 2.98; H16 -5.32 0.79 2.70; H17 -4.06 -0.46 2.60; H18 -4.20 0.56 4.09; O19 -1.36 -0.80 1.72; Si20 -2.23 -2.97 1.71; Ni(s) -3.57 1.57 0.24; Ni(s) 0.10 -0.56 0.13; Ni(s) -2.37 -0.56 0.06; Ni(s) -3.62 -2.70 0.02; Ni(s) -2.34 -4.82 0.09; Ni(s) -1.03 -2.79 -0.11"}}, "run_times": ["a search for a fragment's poses with the learned potential PET-MAD (84 atoms): 849 s on 16 vCPUs (AMD EPYC).", "a search for a step's saddles with the learned potential PET-MAD (84 atoms): 4,266 s on 16 vCPUs (Intel Xeon).", "rev-vdW-DF2 search for a saddle and its ends in our DFT code, with the learned potential PET-MAD choosing the steps (84 atoms): 2,025 s on 16 vCPUs (Intel Xeon).", "rev-vdW-DF2 relaxation of a slab in our DFT code (64 atoms): 78 s on 16 vCPUs (AMD EPYC).", "rev-vdW-DF2 single point on a slab in our DFT code, with a search for lower electronic states, 3 runs (64 to 84 atoms): 123 to 383 s each on 16 vCPUs (AMD EPYC, Intel Xeon).", "r²SCAN+rVV10 single point on a slab in our DFT code, with a search for lower electronic states, 2 runs (64 to 84 atoms): 716 to 859 s each on 16 vCPUs (AMD EPYC).", "optB88-vdW single point on a slab in our DFT code, with a search for lower electronic states, 2 runs (64 to 84 atoms): 190 to 463 s each on 16 vCPUs (AMD EPYC, Intel Xeon).", "RPBE single point on a slab in our DFT code, with a search for lower electronic states, 2 runs (64 to 84 atoms): 160 to 187 s each on 16 vCPUs (AMD EPYC, Intel Xeon).", "searches for saddles and their ends with a learned potential, and not DFT (84 atoms): 20 s on one shared H100.", "rev-vdW-DF2 force constants of an adsorbate by finite differences in our DFT code, 4 runs (84 atoms): 825 to 1,242 s each on 16 vCPUs (AMD EPYC, Intel Xeon)."]}